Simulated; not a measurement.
{"compound": "Al2Mg(acac)4(OiPr)4", "formula": "C32H56Al2MgO12", "g_per_mol": 711.1, "ligands_with_charges_guessed_from_their_bond_lengths": {"acac": "CC(=O)C=C(C)[O-], bound by 2 O", "OiPr": "CC(C)[O-], bound by 1 O to 2 metal atoms"}, "crystal": "The start is a measured structure (at 293 K, Kessler et al., 2003, doi:10.1039/b206662a; COD 7012006). As it's used here, it's in Ccce and is made of molecules, with 2 C32H56Al2MgO12 in a primitive cell.", "method": "Plane-wave PAW DFT in VASP 6.6.1, at 520 eV, without spin–orbit coupling. rev-vdW-DF2 relaxed the crystal, with its cell and in its starting symmetry unless a mode at Γ proved clearly unstable, and the free molecule. r²SCAN-D4, r²SCAN+rVV10 and, in all but the dearest crystals, PBE0-D4 are single points on those structures. The compound is taken to stay this crystal and to evaporate whole: melting, other crystal forms, the loss of a ligand and decomposition weren't calculated, so a value doesn't show that it can be sublimed. Each molecule is in a cube that keeps it over 9 Å from its images, with a dipole correction. The crystal's k-mesh is 2×2×1 for its energies, in a primitive cell of 11.5×11.5×14.5 Å, and repeats over at least 10.5 Å for its relaxation. PBE0's exact exchange is cut off at 7 Å in both phases. No larger or smaller molecule was tried in the vapour. Every method shares rev-vdW-DF2's harmonic vibrations. The crystal has no thermal expansion or disorder, which overstates the entropy of sublimation and the pressure. The gas is ideal, with one conformer and any mirror image. Above its melting point the real pressure is the liquid's, which is lower. The vibrations come from finite differences, of 0.007 Å in the gas and 0.007 Å in the crystal, in a cell of 206 atoms at one k-point, with Phonopy and no dipole–dipole correction. Imaginary modes count as real, and none as under 8 cm⁻¹. By our own approximation, each group that can turn has a weak further spring, so that its entropy tends to a free rotor's and doesn't grow without limit.", "known_errors": ["In a check against measurements, rev-vdW-DF2 met our marks for enthalpies and temperatures, but missed our mark for changes between like compounds. They're mostly halides, carbonyls, cyclopentadienyls and β-diketonates, with no amide or alkoxide. Some vibrations, single points and gases' shapes were redone after its first scores.", "On 69 measured crystals the enthalpy's mean error was 13% in rev-vdW-DF2, 13% in r²SCAN-D4, 19% in r²SCAN+rVV10 and 11% in PBE0-D4, with biases of +8%, +3%, +17% and +3%. Part of that is the measurements', as two of one compound differ by 13% on average, in the 39 that have several. In rev-vdW-DF2 the change between 92 like pairs was off by 14 kJ/mol (81% of its mean size), with the right sign in 40 of the 53 changes of 10 kJ/mol or more.", "On 29, the kelvins at which a measured pressure is reached were off by 8%, 12%, 8% and 12%, in that order of methods, and the pressures by a mean 1.0, 1.6, 1.0 and 1.7 powers of ten. For the 16 metal-organics, hypothetical packings included, log10 of the calculated pressure over the measured one averaged +1.2, +1.9, +0.1 and +2.4, and 9 M(acac)3's entropies of sublimation were 12 to 20% too high, which r²SCAN+rVV10's high enthalpies offset.", "Hypothetical packings were off by 24% in 25 enthalpies and 15% in 6 temperatures, in rev-vdW-DF2. The worst temperature, ZrBr4's, was off by -44%.", "A second DFT program, our DFT code, repeated 44 early crystals' static energies on the same structures. It differed by a mean 1.5% in r²SCAN+rVV10, but was always lower in rev-vdW-DF2: by 4 to 7% for compounds with carbon, and by up to 18% for halides.", "In small crystals, 680 eV (six tested) or finer grids (five) moved the static energies by 0.6% at most. Another 3 Å on the least vacuum and the mesh's least repeat (eleven) moved them by up to 0.3%, or 2% in SbI3. A larger cell for the vibrations moved six crystals' entropies by up to 1.6%, and their lowest optical modes by up to 7%, but in 39 whose first cell had forces of over 0.04 eV/Å it moved the entropy by up to 6%, and in 17 of those a low mode by 10 to 58%. ", "For a random 30 early molecules of over 35 atoms, a longer search of the gas's shapes, from another seed, gained at most 0.6 kJ/mol (0.3% of the static energy). "], "spin": {"net_unpaired_electrons": "0", "about": "No other spin of the crystal's own molecule was calculated."}, "sublimation": [{"change": "Al2Mg(acac)4(OiPr)4, crystal → Al2Mg(acac)4(OiPr)4, gas", "static_energy_kJ_per_mol": {"rev-vdW-DF2": 191.1, "r²SCAN-D4": 169.0, "r²SCAN+rVV10": 197.1, "PBE0-D4": 160.0, "range": "37.1 kJ/mol, 21% of their mean size"}, "enthalpy_at_298_K_kJ_per_mol": {"rev-vdW-DF2": 188.7, "r²SCAN-D4": 166.6, "r²SCAN+rVV10": 194.7, "PBE0-D4": 157.6, "range": "37.1 kJ/mol, 21% of their mean size"}, "entropy_at_298_K_and_1_bar_J_per_mol_K": 308, "zero_point_change_kJ_per_mol": -4.2}], "vapour_pressure_over_the_crystal": {"°C": [25, 200, 250, 300], "log10_Pa": {"r²SCAN-D4": [-8.1, 2.6, 4.4, 5.8], "r²SCAN+rVV10": [-13.0, -0.5, 1.6, 3.2], "PBE0-D4": [-6.5, 3.6, 5.3, 6.6]}, "K_at_which_it_is_133_Pa_(1_Torr)": {"rev-vdW-DF2": 522, "r²SCAN-D4": 460, "r²SCAN+rVV10": 539, "PBE0-D4": 435, "range": "104 K, 21% of their mean size"}}, "parts_of_the_first_static_energy_kJ_per_mol": {"parting_the_rigid_molecules_in_rev-vdW-DF2": 200.2, "their_relaxing_in_the_gas_in_rev-vdW-DF2": -9.1, "the_D4_term_of_r²SCAN-D4": 126.0, "the_D4_term_of_PBE0-D4": 198.3}, "in_rev-vdW-DF2": {"mean_bonds_Å": {"measured": {"Al–O": 1.886, "Mg–O": 1.935, "Al to Mg (bridged, and perhaps no bond)": 2.904}, "relaxed_crystal": {"Al–O": 1.904, "Mg–O": 1.952, "Al to Mg (bridged, and perhaps no bond)": 2.919}, "gas": {"Al–O": 1.904, "Mg–O": 1.955, "Al to Mg (bridged, and perhaps no bond)": 2.921}}, "crystal": {"density_g_per_cm3": 1.25, "short_contacts_between_molecules_Å": {"H···H": 2.11, "C···H": 2.77, "C···C": 3.36}, "lowest_optical_modes_at_Γ_cm-1": "12i 2 18 26 32 33 35 37 37 39 42 44", "space_group": "Ccce", "hall_symbol": "C 2 2 -1ac", "cell_Å_and_degrees": [15.008, 17.396, 14.468, 90.0, 90.0, 90.0], "fractional_sites": "Al 0.0000 0.0000 0.2018; Mg 0.0000 0.0000 0.0000; O 0.9292 0.9541 0.2970; O 0.0803 0.9147 0.2052; O 0.0636 0.0458 0.1040; C 0.0189 0.8454 0.3317; C 0.9464 0.8947 0.3471; C 0.0811 0.8570 0.2602; C 0.8829 0.8800 0.4256; C 0.1538 0.7992 0.2436; C 0.1377 0.1493 0.0236; C 0.2232 0.0560 0.1245; C 0.1357 0.0990 0.1101; H 0.0267 0.7950 0.3760; H 0.8137 0.8853 0.4009; H 0.8922 0.9245 0.4792; H 0.8930 0.8235 0.4578; H 0.2170 0.8294 0.2307; H 0.1377 0.7658 0.1809; H 0.1614 0.7589 0.3015; H 0.0747 0.1814 0.0164; H 0.1465 0.1142 0.9607; H 0.1929 0.1912 0.0270; H 0.2215 0.0232 0.1894; H 0.2806 0.0954 0.1262; H 0.2338 0.0150 0.0674; H 0.1239 0.1365 0.1709"}, "gas": {"Al2Mg(acac)4(OiPr)4": {"search": "The learned potential OrbMol-v2 relaxed 40 shaken starts, with any groups turned, and no other isomer tried. DFT relaxed the shape that it has in the crystal's start, and the potential's lowest. They ended within 0.3 kJ/mol.", "ligand_atoms_at_bonding_distance": "Mg has 4 O; Al has 6 O (×2)", "dipole_D": 0.01, "symmetry_within_0.3_Å": {"symmetry_number": 4, "is_chiral": true}, "lowest_modes_cm-1": "17 21 23 23 28 30 32 41 45 46 51 52", "structure_Å": "Al 1.991 2.124 -0.239; Al -1.991 -2.124 0.239; Mg 0.000 0.000 0.000; O 3.451 2.509 -1.417; O 0.836 3.200 -1.330; O 2.400 3.734 0.716; O 3.260 1.172 0.839; O -3.855 -2.308 -0.161; O -1.559 -2.839 -1.488; O -1.996 -3.936 0.862; O -2.538 -1.532 1.979; O 0.570 1.643 0.893; O 1.489 0.554 -1.140; O -0.178 -1.839 0.639; O -1.881 -0.358 -0.393; C 2.435 4.139 -2.813; C 4.243 2.987 2.012; C -3.722 -3.497 -2.211; C -2.955 -3.629 3.012; C 3.524 3.380 -2.360; C 1.136 3.991 -2.290; C 3.363 3.968 1.535; C 4.131 1.629 1.659; C -4.418 -2.933 -1.132; C -2.325 -3.399 -2.348; C -2.468 -4.415 1.957; C -2.942 -2.222 2.979; C 4.880 3.535 -2.995; C -0.009 4.781 -2.867; C 3.490 5.397 1.991; C 5.059 0.608 2.262; C -5.920 -3.016 -1.064; C -1.639 -3.959 -3.566; C -2.450 -5.915 2.068; C -3.410 -1.430 4.171; C -0.615 1.316 2.968; C -0.695 3.530 1.753; C 1.018 -0.886 -3.016; C 3.353 -0.693 -2.071; C 1.867 -1.940 1.916; C 1.227 -3.795 0.324; C -2.269 1.511 -1.868; C -3.885 0.959 -0.005; C 0.149 2.301 2.088; C 2.038 0.033 -2.351; C 0.719 -2.734 1.299; C -2.906 0.400 -1.037; H 2.593 4.845 -3.627; H 5.022 3.281 2.714; H -4.290 -3.999 -2.994; H -3.326 -4.127 3.907; H 5.614 3.801 -2.218; H 4.891 4.294 -3.787; H 5.195 2.565 -3.413; H -0.467 5.386 -2.069; H -0.784 4.084 -3.224; H 0.302 5.436 -3.690; H 2.554 5.703 2.484; H 3.616 6.048 1.112; H 4.330 5.546 2.681; H 5.602 0.094 1.453; H 4.463 -0.158 2.783; H 5.778 1.051 2.962; H -6.336 -1.996 -1.041; H -6.213 -3.502 -0.121; H -6.351 -3.566 -1.910; H -1.086 -3.152 -4.071; H -2.342 -4.418 -4.272; H -0.895 -4.706 -3.249; H -1.412 -6.272 1.970; H -3.016 -6.347 1.227; H -2.870 -6.274 3.016; H -4.239 -0.773 3.864; H -2.593 -0.774 4.513; H -3.737 -2.069 5.001; H 0.021 0.459 3.240; H -1.503 0.927 2.441; H -0.951 1.803 3.898; H -0.132 4.215 1.103; H -0.985 4.066 2.671; H -1.613 3.224 1.224; H 0.093 -0.337 -3.253; H 0.754 -1.726 -2.352; H 1.421 -1.302 -3.954; H 3.803 -1.060 -3.009; H 3.174 -1.558 -1.411; H 4.064 -0.019 -1.575; H 1.488 -1.212 2.650; H 2.421 -1.385 1.140; H 2.573 -2.612 2.431; H 0.384 -4.340 -0.122; H 1.885 -4.514 0.839; H 1.802 -3.318 -0.487; H -1.602 1.090 -2.637; H -1.672 2.184 -1.230; H -3.043 2.111 -2.374; H -4.316 0.144 0.594; H -4.702 1.508 -0.502; H -3.363 1.653 0.674; H 1.053 2.635 2.638; H 2.243 0.883 -3.033; H 0.165 -3.243 2.115; H -3.461 -0.275 -1.720"}}}, "run_times": ["r²SCAN single point on a molecule, to choose its spin, in VASP (103 atoms): 106 s on 32 vCPUs (AMD EPYC).", "rev-vdW-DF2 relaxation of a crystal and its cell in VASP (206 atoms): 911 s on 32 vCPUs (AMD EPYC).", "rev-vdW-DF2 force constants of a crystal by finite differences in VASP, 3 runs (206 atoms): 2,521 to 3,244 s each on 32 vCPUs (AMD EPYC, Intel Xeon).", "phonons and free energies from the force constants, in Phonopy (206 atoms): 14 s on 4 vCPUs (Intel Xeon).", "single points on a crystal, up to r²SCAN+rVV10, in VASP (206 atoms): 893 s on 32 vCPUs (AMD EPYC).", "single points on a crystal, up to PBE0, in VASP (206 atoms): 5,567 s on 32 vCPUs (Intel Xeon).", "rev-vdW-DF2 single point on a molecule in its crystal's shape, in VASP (103 atoms): 420 s on 32 vCPUs (Intel Xeon).", "a search of a molecule's shapes, with the learned potential OrbMol-v2 (103 atoms): 519 s on 8 vCPUs (Intel Xeon).", "rev-vdW-DF2 relaxation of a molecule in VASP, 2 runs (103 atoms): 2,448 to 3,428 s each on 32 vCPUs (AMD EPYC).", "rev-vdW-DF2 force constants of a molecule by finite differences in VASP, 9 runs (103 atoms): 2,042 to 4,512 s each on 32 vCPUs (AMD EPYC, Intel Xeon).", "single points on a molecule, up to r²SCAN+rVV10, in VASP (103 atoms): 1,377 s on 32 vCPUs (AMD EPYC).", "single points on a molecule, up to PBE0, in VASP (103 atoms): 1,029 s on 32 vCPUs (AMD EPYC)."]}